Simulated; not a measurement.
{"formula": "Ce3Ga3Ge2O10S3", "space_group": "Cc", "property": "relaxed structure and ground state", "method": {"name": "PBE0", "program": "dft", "in_general": "The crystal is relaxed with density functional theory in a plane-wave PAW code, using PBE0, a hybrid functional with a quarter of exact exchange, with spin. DFT starts from a learned potential's guess (PET-MAD or PET-OMat) where that lies near the starting structure, and from the starting structure too where the guess goes far. A few collinear magnetic orders are tried wherever a moment survives, and the relaxation keeps the starting symmetry unless such an order lowers it. All this is at 0 K, for perfectly ordered crystals, without zero-point energy, spin–orbit coupling, a Hubbard U or long-range dispersion forces. Here r²SCAN relaxes each crystal first and searches its magnetic orders. PBE0 then relaxes it again on a coarser k-mesh, and its energy is corrected to the usual mesh by the change that r²SCAN shows between the two. In HSE06, where we tested it, that leaves an error of about 2 meV per atom in an insulator, and up to 20 in a metal. Where both functionals give a crystal no moments and a gap of over 0.15 eV, and r²SCAN shows that the coarser mesh displaces its structure, that is corrected in the same way.", "caveats": ["Elemental Ce has several states of the f electrons in PBE0, and we haven't checked that the lowest is found. So a formation energy is less sure than usual.", "The starting structure is from Yan et al., Dalton Transactions, 2025, doi:10.1039/d5dt01100k."]}, "notes": ["Ce's 4f electrons are in the valence. Functionals often place such levels poorly, and we haven't tested PBE0 on them.", "Elemental Ce has several states of the f electrons in PBE0, and we haven't checked that the lowest is found. So a formation energy is less sure than usual."], "values": {"volume_Å3_per_atom": 15.67, "density_g_per_cm3": 5.2, "formation_energy_eV_per_atom": -2.311, "band_gap_eV": 3.88, "least_direct_gap_eV": 3.88, "magnetic_order": "ferromagnetic", "net_spin_moment_μB_per_formula_unit": 3.0, "largest_atomic_spin_moment_μB": 0.94}, "structure": {"cell": {"a": 10.169, "b": 17.426, "c": 7.43, "beta": 90.03}, "sites": [["Ce", "4a", 0, 0.0153, 0], ["Ce", "4a", 0.044, 0.309, 0.9993], ["Ce", "4a", 0.0659, 0.3211, 0.4995], ["Ga", "4a", 0.061, 0.4996, 0.2489], ["Ga", "4a", 0.2775, 0.0947, 0.7462], ["Ga", "4a", 0.2787, 0.0951, 0.251], ["Ge", "4a", 0.3722, 0.3347, 0.2612], ["Ge", "4a", 0.3722, 0.3346, 0.7356], ["O", "4a", 0.1963, 0.0004, 0.2483], ["O", "4a", 0.205, 0.326, 0.7744], ["O", "4a", 0.2047, 0.3282, 0.2216], ["O", "4a", 0.3888, 0.3435, 0.4983], ["O", "4a", 0.4449, 0.4213, 0.7905], ["O", "4a", 0.4484, 0.4202, 0.2056], ["O", "4a", 0.4599, 0.0887, 0.7468], ["O", "4a", 0.461, 0.0884, 0.251], ["O", "4a", 0.462, 0.2521, 0.2179], ["O", "4a", 0.4653, 0.2534, 0.7788], ["S", "4a", 0.1861, 0.4913, 0.499], ["S", "4a", 0.2087, 0.1552, 0.9986], ["S", "4a", 0.2335, 0.1657, 0.4987]], "relaxed_in": "PBE0", "starting_structure": "a measured one, from a paper's table", "before_relaxation": {"space_group": "P-62c", "cell": {"a": 10.099, "c": 7.474}, "sites": [["Ce", "6h", 0.0232, 0.3805, 0.25], ["Ga", "6g", 0.8097, 0, 0], ["Ge", "4f", "1/3", "2/3", 0.0131], ["O", "2c", "1/3", "2/3", 0.25], ["O", "6g", 0.177, 0, 0], ["O", "12i", 0.1599, 0.5038, 0.5337], ["S", "6h", 0.014, 0.6902, 0.25]]}}, "notes_on_the_results": {"notes": ["Relaxed Ce₃Ga₃Ge₂O₁₀S₃: space group Cc, which is within 0.1 Å of space group Ama2, 42 atoms in the primitive cell, 15.67 Å³ per atom, 5.20 g/cm³", "The crystal began in space group P-62c with 42 atoms in the primitive cell, and lost some of that symmetry.", "Neighbours: Ce1 has 7 O at 2.31 to 2.75 Å and 2 S at 3.19 and 3.23 Å [1 more S at 3.95 Å]. Ce2 has 7 O (6 at 2.35 to 2.70 and 1 at 3.09 Å) and 2 S at 3.16 and 3.19 Å [1 more S at 3.77 Å]. Ce3 has 6 O at 2.32 to 2.68 Å and 2 S at 3.20 and 3.21 Å [1 more O at 3.31 Å]. Ga1, Ga2 and Ga3 have 2 O at 1.85 to 1.86 Å (113° apart) and 2 S at 2.26 Å [GaO₂S₂ tetrahedron, angles 103 to 114°]. Ge1 and Ge2 have 4 O at 1.73 to 1.78 Å [GeO₄, with angles of 97 to 117°]. O1, O7 and O8 have 2 Ga at 1.85 to 1.86 Å (127° apart) and 2 Ce at 2.67 to 2.75 Å. O2, O3, O5, O6, O9 and O10 have 1 Ge at 1.73 Å and 2 Ce at 2.31 to 2.51 Å. O4 has 2 Ge at 1.78 Å (165° apart) and 2 Ce at 2.71 and 3.09 Å. S1, S2 and S3 have 2 Ga at 2.26 Å (109 to 112° apart) and 2 Ce at 3.16 to 3.23 Å. The shortest Ga–Ga distance is 3.31 Å, Ce–Ge 3.40 Å, Ge–Ge 3.52 Å, Ce–Ga 3.63 Å and Ce–Ce 3.73 Å.", "Formation energy: −2.311 eV per atom, from double hcp Ce (space group P6_3/mmc, ferromagnetic in the lowest state that our search found in PBE0; PBE0 puts this form 16 meV per atom lower than fcc Ce), α-Ga (space group Cmce), Ge (space group Fd-3m), O₂ molecules and orthorhombic S₈ (space group Fddd).", "Magnetism: undecided, since a doubled cell would be over our limit of 80 atoms, and so no order that alternates from cell to cell was tried. The results here are for the lowest order that was found without doubling the cell, which is ferromagnetic, with a net moment of 3.00 μB per formula unit (μ₀M = 0.106 T). That doubt is from r²SCAN's search. The moments within atomic spheres, whose radii are about 0.4 of each atom's shortest bond and so grow with it, are Ce1 0.93, Ce3 0.94, Ce2 0.94 μB. This order is the lowest that a search in r²SCAN found from 11 collinear starts. PBE0 didn't give both parallel and opposed spins in states that can be compared, so no energy between orders is given.", "The d or f electrons can settle in several states. Started from orbitals that a U had ordered, they end 17 meV per atom lower than from the usual start, before PBE0 moves any atom, and that state is given. The U itself isn't in the result.", "r²SCAN had relaxed the crystal to 15.68 Å³ per atom.", "Band gap (PBE0): 3.88 eV, direct, at Γ. Both edges belong to the majority spin. On this structure r²SCAN's gap is 0.75 eV, and direct."]}, "run_times": {"this_calculation": ["The learned potential PET-MAD, first guess at the structure, which DFT may not use (42 atoms): 15 s on 4 vCPUs (AMD EPYC).", "r²SCAN single point, 17 runs (42 atoms, spin-polarised): from 56 s (36 k-points, light settings) to 18 min (64 k-points) on 16 vCPUs, summing to 2.2 h.", "r²SCAN single point (42 atoms, 36 k-points, light settings): 99 s on 4 vCPUs (AMD EPYC).", "r²SCAN relaxation, 6 runs (42 atoms, spin-polarised): from 5.7 min (36 k-points, 8 steps) to 51 min (36 k-points, 17 steps) on 16 vCPUs, summing to 2.1 h.", "r²SCAN relaxation, with its SCF unconverged (42 atoms, 36 k-points, spin-polarised, 13 steps): 25 min on 16 vCPUs (AMD EPYC).", "PBE0 single point, 3 runs (42 atoms, spin-polarised): from 18 min to 40 min (both of those: 2×2×2 k-mesh) on 32 vCPUs, summing to 91 min.", "PBEsol+U single point, 2 runs (42 atoms, 6 k-points, spin-polarised): 72 s to 3.5 min each on 4 vCPUs (AMD EPYC).", "PBEsol+U search for the lowest filling of the orbitals (42 atoms, 6 k-points, spin-polarised, light settings): 2.3 min on 16 vCPUs (AMD EPYC).", "PBE0 relaxation (42 atoms, 2×2×2 k-mesh, spin-polarised, 10 steps): 1.9 h on 32 vCPUs (AMD EPYC).", "r²SCAN single point with band energies, 2 runs (42 atoms, 64 k-points, spin-polarised): 23 min (bands at 42 k-points) and 28 min (bands at 84 k-points) on 16 vCPUs (Intel Xeon).", "PBE0 single point with band energies (42 atoms, 12 k-points, bands at 3 k-points, spin-polarised): 17 min on 32 vCPUs (AMD EPYC).", "Together these used 208 vCPU-hours."]}}